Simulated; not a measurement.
{"formula": "Mn2Co3Ge", "space_group": "Cmmm", "property": "electric field gradients and quadrupole couplings", "method": {"name": "r²SCAN", "program": "dft", "known_error": "In our tests on 74 crystals, none a known magnet or with a U, 83 quadrupole couplings lay typically 10% from the measured ones, but small ones can be far off, and in four salts with nearly degenerate d orbitals Fe's Mössbauer splittings were mostly 1.6 to 3 times too large."}, "notes": ["The gradients are for atoms at rest. Vzz is the tensor's principal value of largest size. A coupling is the size of eQVzz/h, for the isotope's tabulated quadrupole moment Q (Stone, IAEA, INDC(NDS)-0833, 2021). A site's number counts its element's sites in the structure's order.", "The gradients are those of the magnetic state, whose order, uneven filling of the orbitals or slight distortion can give a site a gradient or an asymmetry that the structure's symmetry forbids. Where it makes a site's atoms differ, the largest is given. An NQR line leaves out the hyperfine field of that order, which would split it.", "The remaining notes are on the crystal's structure and ground state.", "r²SCAN puts the magnetic metals Cr, Fe and Co too low in energy beside many of their compounds, so one that has been made can seem unstable, most of all where that element is among its competing phases.", "r²SCAN can give a metal moments that are too large, or that the real one lacks, and can choose the wrong order.", "r²SCAN's large moments on Mn made several metals' volumes over 5% too large in our tests."], "caution": "Some of these results are doubtful; see the notes after them.", "structure": {"cell": {"a": 4.029, "b": 12.189, "c": 5.682}, "sites": [["Mn", "2a", 0, 0, 0], ["Mn", "2d", 0, 0, 0.5], ["Mn", "4i", 0, 0.3332, 0], ["Co", "4l", 0, 0.5, 0.2471], ["Co", "8n", 0, 0.1688, 0.2559], ["Ge", "4j", 0, 0.3414, 0.5]], "relaxed_in": "r²SCAN", "starting_structure": "a calculated one from the Alexandria database"}, "values": {"sites": {"Mn1": {"Vzz_1e21_V_per_m2": -0.42, "asymmetry": 0.94, "isotope": "55Mn", "quadrupole_coupling_size_MHz": 3.34, "highest_NQR_line_MHz": 0.891}, "Mn2": {"Vzz_1e21_V_per_m2": -2.89, "asymmetry": 0.42, "isotope": "55Mn", "quadrupole_coupling_size_MHz": 23.0, "highest_NQR_line_MHz": 6.69}, "Mn3": {"Vzz_1e21_V_per_m2": 3.24, "asymmetry": 0.02, "isotope": "55Mn", "quadrupole_coupling_size_MHz": 25.9, "highest_NQR_line_MHz": 7.76}, "Co1": {"Vzz_1e21_V_per_m2": 1.08, "asymmetry": 0.72, "Vzz_axis": "along b", "isotope": "59Co", "quadrupole_coupling_size_MHz": 10.9, "highest_NQR_line_MHz": 2.22}, "Co2": {"Vzz_1e21_V_per_m2": -2.23, "asymmetry": 0.2, "Vzz_axis": "at 57° to its shortest bond (to Ge)", "isotope": "59Co", "quadrupole_coupling_size_MHz": 22.6, "highest_NQR_line_MHz": 4.83}, "Ge": {"Vzz_1e21_V_per_m2": 2.2, "asymmetry": 0.37, "isotope": "73Ge", "quadrupole_coupling_size_MHz": 10.4, "highest_NQR_line_MHz": 1.71}}}, "ground_state": {"method": "r²SCAN", "program": "dft", "energy_above_hull_meV_per_atom": 59, "magnetic_order": "ferromagnetic"}, "notes_on_the_results": {"notes": ["By Löwdin's projections, Co1's d orbitals hold 7.93 electrons, and dxy + dx²−y² − (dxz + dyz)/2 − dz² is −0.01, with z along the axis of Vzz; Co2's d orbitals hold 7.95 electrons, and dxy + dx²−y² − (dxz + dyz)/2 − dz² is −0.03, with z along the axis of Vzz. These counts move charge from anions to cations, so they compare only between sites with like neighbours, and to about 0.03 electron. A positive imbalance makes Vzz more positive, but uneven p orbitals, which aren't counted, often outweigh it.", "At Mn1, Mn2, Mn3 and Ge, a coarser mesh of k-points may change the gradient by up to a quarter, or by 0.04 × 10²¹ V/m² where it is small.", "Where the asymmetry is near 1, Vzz's sign and axis say little.", "The remaining notes are on the crystal's structure and ground state.", "Another structure of this formula, one built by analogy with a form of Fe₂Co₃Ge, in space group P-3m1, lies 40 meV per atom below the crystal."]}, "run_times": {"this_property": ["r²SCAN single point with electric field gradients, 2 runs (12 atoms, spin-polarised): 43 s (576 k-points) and 74 s (1,344 k-points) on 16 vCPUs (AMD EPYC).", "r²SCAN single point (12 atoms, 576 k-points, spin-polarised): 36 s on 16 vCPUs (AMD EPYC).", "Together these used 41 vCPU-minutes."]}}